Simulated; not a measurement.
{"formula": "AgAu3", "space_group": "Cmmm", "property": "orbital make-up of the electronic states", "method": {"name": "r²SCAN, with Löwdin's projections of the states", "program": "our DFT code", "known_error": "In our tests on 61 crystals, our DFT code and VASP agreed within 0.05 eV on a centre and 1 point on a share nine times in ten, but another choice of orbitals often changes a share by 10 to 60% of itself, and typically moves a centre by 0.1 eV, or by 0.3 for an early metal's d and 0.7 for a metal's p."}, "notes": ["Our DFT code projects the states on free atoms' orbitals, made orthogonal by Löwdin's method, and our own script averages over energy, so counts and shares are approximate.", "A shell's centre is the mean energy of the middle 80% of its filled states, over all its element's atoms, and its marks are the means around their 10% and 90% points. Its count includes its share of the bonds, so a formally empty shell has one too.", "Energies are from the Fermi level, and states are counted down to −12 eV. A shell may have gaps between its marks, so its centre is a mean and needn't be a level. Weight in a distant band can pull a mark far out, and the centre too.", "Densities of states are of both spins, and are converged to about 5%, except beside narrow peaks and in dips. Those at the Fermi level are averaged over about 0.1 eV, so beside a steep edge they take in its tail.", "These states are calculated without spin–orbit coupling, which would split Au 5d."], "caution": "Some of these results are doubtful; see the notes after them.", "values": {"filled_shells": {"Ag 4d": {"electrons_per_atom": 9.9, "centre_eV": -4.66, "lower_mark_eV": -6.3, "upper_mark_eV": -2.9}, "Au 5d": {"electrons_per_atom": 9.8, "centre_eV": -4.33, "lower_mark_eV": -6.4, "upper_mark_eV": -2.5}}, "states_at_the_fermi_level_per_eV_per_atom": 0.27, "mean_states_per_eV_per_atom_in_ranges_from_the_fermi_level": {"−1.5 to 0 eV": 0.25, "−0.3 to 0 eV": 0.25, "0 to 0.3 eV": 0.28, "0 to 1.5 eV": 0.26}, "shares_at_the_fermi_level_percent": {"Au 5d": 24, "Ag 4d": 3, "the rest": 72}, "states_at_the_fermi_level_per_eV_per_atom_of_its_element": {"Ag 4d": 0.037, "Au 5d": 0.087}}, "structure": {"cell": {"a": 5.817, "b": 8.263, "c": 2.903}, "sites": [["Ag", "2a", 0, 0, 0], ["Au", "2b", 0.5, 0, 0], ["Au", "4f", 0.25, 0.25, 0.5]], "relaxed_in": "r²SCAN", "starting_structure": "a calculated one from the Alexandria database"}, "ground_state": {"method": "r²SCAN", "program": "our DFT code", "energy_above_hull_meV_per_atom": 13, "magnetic_order": "none"}, "notes_on_the_results": {"notes": ["Within 1.5 eV of the Fermi level the density of states, per eV and atom and averaged over about 0.1 eV, is highest (0.28) at +0.10 eV. Within 1.5 eV of the Fermi level it is lowest (0.24) at +1.05 eV.", "The rest of the states lies in shells that aren't named, such as most elements' outer s, or in no orbital, as between the atoms. At the Fermi level it is so large that the named shells are a poor description. Most metals' empty p shells aren't projected on, so their neighbours' counts and shares take in part of that weight.", "The remaining notes are on the crystal's structure and ground state.", "The crystal lies 13 meV per atom above another structure of this formula, one from the Materials Project in space group Pm-3m."]}, "run_times": {"this_property": ["Our DFT code, r²SCAN single point with density of states (4 atoms, 768 k-points, 4,508-point k-mesh for the density of states): 30 s on 4 vCPUs (AMD EPYC)."]}}